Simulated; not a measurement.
{"material": "ScRu3C", "space_group": "Pm-3m (221)", "method": "Plane-wave PAW DFT in our DFT code, on a perfect, fully ordered crystal, which may really be disordered, or stable only at another pressure or temperature. The main method, r²SCAN, relaxed it at 0 K within its space group, and searched its primitive cell for a lower electronic or magnetic state. Its Fermi surface is in r²SCAN, PBEsol, LAK (the meta-GGA of Lebeda, Aschebrock and Kümmel), HSE06 and r²SCAN with spin–orbit coupling, all from that structure and any moments, with no further search. Spin–orbit coupling is left out unless it's named. The interpolated bands were cut into sheets at a row of energies, for a thermal mean at 295 K, and Chambers's formula was summed over the electrons' semiclassical orbits on them, without magnetic breakdown. Except in any section on phonons, the scattering isn't calculated. Every state is assumed to have either the same mean free path λ or the same relaxation time, whose size then cancels from the weak-field Hall coefficient.", "definitions": "The Hall tensor R is that of E = (R B) × J, and is negative for electrons. Its mean is a third of its trace. The Hall density is 1/|eR|, from that mean, and counts the carriers only for a single round pocket. ρλ is the resistivity times an equal path, and its mean is that of the mean conductivity. The Hall mobility is the size of the mean R over the mean resistivity, so in an anisotropic metal it mixes directions. It's left out where the anisotropy is extreme, or puts it above the mobility for every choice of axes. The ballistic conductance is per area of the named plane. x lies along a, y in the plane of a and b, and z at right angles to both.", "tests": "Our tests, as shares of a Hall tensor's largest component (or of 0.5e-10 m³/C, if that is more), for assumed scattering: in the main method, finer meshes and sheets moved about 4,000 metals' tensors at 0 K by a median 0.3%, about one in 100 by over 10%, and the worst by 56%. Our own sum over the triangles stands in for the orbits where the usual sheets failed, where ρλ differs over tenfold between directions, or where the tensors at 0 and 295 K lie very far apart. In PBEsol, VASP with BoltzTraP2 repeated 131 cells of up to 8 atoms within a median 2.5% for equal paths and 5% for equal times, though a tenth were over about 20% off, and the worst 73%. The finer settings moved the mean transverse magnetoresistance at 100 T nm by a median 0.3% of itself and up to 20%, where it's over 0.001%. HSE06's k-mesh is twice as coarse as the others', and neither it nor the phonons' meshes were tested.", "lab_check": "Our Hall coefficients missed their lab check, which was fixed beforehand for equal paths. In 15 nonmagnetic compounds at room temperature, two of them silicides and none an aluminide, the main method's differed from the measured ones by a median 59%, with one sign wrong, and 5 of 14 elements' signs were wrong too. For equal times the compounds' differed by 57%, with no sign wrong. With the phonons' own scattering they differed by 39%, with no sign wrong, in the 14 that gave a value. Most of the measurements are of films or were read off figures, and three doubtful ones were left out. Other studies of three of our worst misses, which we looked for only afterwards, differ from those used by up to tenfold and lie nearer to ours, so these figures may overstate our errors up to twofold.", "with_the_phonons'_scattering": {"method": "The linearised Boltzmann equation was solved at 295 K, at each functional's own 0 K lattice and without spin–orbit coupling, with harmonic phonons and their couplings from density-functional perturbation theory. It leaves out thermal expansion, anharmonicity, defects and all other scattering. The mean free path is ρλ over the resistivity, averaged over three axes.", "by_method": {"r²SCAN": {"Hall_coefficient_1e-10_m3_C": 4.22, "resistivity_uohm_cm": 13.0, "mean_free_path_nm": 10.1, "Hall_mobility_cm2_V_s": 33.0, "cell_lengths_A": [4.056, 4.056, 4.056]}}, "the_resistivity's_lab_check": "This method missed its lab check. At room temperature the main method differed from the measured phonon-limited resistivities of 10 compounds by a factor of 1.6 on average (7 too low). Studies of one compound can differ by 70%. It differed from 16 less certain values, most of which include defects' resistance, by a factor of 1.9 on average (15 too low)."}, "Hall_coefficient_at_295_K_for_assumed_scattering_1e-10_m3_C": {"r²SCAN": {"equal_mean_free_paths": 2.08, "equal_relaxation_times": 2.01}, "PBEsol": {"equal_mean_free_paths": 3.06, "equal_relaxation_times": 2.72}, "LAK": {"equal_mean_free_paths": 1.82, "equal_relaxation_times": 2.09}, "HSE06": {"equal_mean_free_paths": 1.48, "equal_relaxation_times": 2.36}, "r²SCAN with spin–orbit coupling": {"equal_mean_free_paths": 2.06, "equal_relaxation_times": 2.11}}, "its_mean_for_equal_paths": {"sign": "All 5 methods with a value have it positive, though they share that assumption.", "range_across_methods_1e-10_m3_C": 1.58, "as_percent_of_their_mean_size": 75.0}, "from_that_mean": {"r²SCAN": {"sign": "as of holes", "Hall_density_1e22_per_cm3": 3.01, "Hall_density_per_atom": 0.401, "Hall_mobility_for_each_nm_of_path_cm2_V_s": 1.59}, "PBEsol": {"sign": "as of holes", "Hall_density_1e22_per_cm3": 2.04, "Hall_density_per_atom": 0.272, "Hall_mobility_for_each_nm_of_path_cm2_V_s": 2.48}, "LAK": {"sign": "as of holes", "Hall_density_1e22_per_cm3": 3.42, "Hall_density_per_atom": 0.457, "Hall_mobility_for_each_nm_of_path_cm2_V_s": 1.29}, "HSE06": {"sign": "as of holes", "Hall_density_1e22_per_cm3": 4.22, "Hall_density_per_atom": 0.563, "Hall_mobility_for_each_nm_of_path_cm2_V_s": 0.97}, "r²SCAN with spin–orbit coupling": {"sign": "as of holes", "Hall_density_1e22_per_cm3": 3.02, "Hall_density_per_atom": 0.403, "Hall_mobility_for_each_nm_of_path_cm2_V_s": 1.58}}, "by_band_in_r²SCAN_for_equal_paths": {"about": "The bands near the Fermi level, upwards in energy, but for those with next to no part. Two that a screw axis sticks together on a face of the zone count as one.", "bands": [{"percent_of_the_conductivity": 5.2, "part_of_the_mean_Hall_coefficient_1e-10_m3_C": 0.469}, {"percent_of_the_conductivity": 11.0, "part_of_the_mean_Hall_coefficient_1e-10_m3_C": 1.52}, {"percent_of_the_conductivity": 73.4, "part_of_the_mean_Hall_coefficient_1e-10_m3_C": 1.26}, {"percent_of_the_conductivity": 10.5, "part_of_the_mean_Hall_coefficient_1e-10_m3_C": -1.17}]}, "magnetoresistance": {"about": "The rise of the resistivity in a field, in % and to no finer than 0.001, for equal paths. It depends only on the field times the path. A mean is over fields and currents along x, y and z. These values have no lab check.", "transverse_mean": {"r²SCAN": {"100 T nm": 0.55, "1000 T nm": 27.0}, "PBEsol": {"100 T nm": 1.4, "1000 T nm": 33.0}, "LAK": {"100 T nm": 0.51, "1000 T nm": 26.0}, "HSE06": {"100 T nm": 0.41, "1000 T nm": 23.0}, "r²SCAN with spin–orbit coupling": {"100 T nm": 0.55, "1000 T nm": 27.0}}, "longitudinal_mean": {"r²SCAN": {"100 T nm": 0.062, "1000 T nm": 0.97}, "PBEsol": {"100 T nm": 0.56, "1000 T nm": 4.1}, "LAK": {"100 T nm": 0.041, "1000 T nm": 0.83}, "HSE06": {"100 T nm": 0.04, "1000 T nm": 0.83}, "r²SCAN with spin–orbit coupling": {"100 T nm": 0.053, "1000 T nm": 0.94}}}, "Fermi_surface": {"r²SCAN": {"rho_lambda_1e-16_ohm_m2": 13.0, "mean_speed_1e5_m_s": 5.05, "ballistic_conductance_1e15_S_m2": {"(001)": 0.615, "(110)": 0.556, "(111)": 0.56}}, "PBEsol": {"rho_lambda_1e-16_ohm_m2": 12.3, "mean_speed_1e5_m_s": 4.38, "ballistic_conductance_1e15_S_m2": {"(001)": 0.648, "(110)": 0.587, "(111)": 0.596}}, "LAK": {"rho_lambda_1e-16_ohm_m2": 14.2, "mean_speed_1e5_m_s": 5.33, "ballistic_conductance_1e15_S_m2": {"(001)": 0.565, "(110)": 0.512, "(111)": 0.514}}, "HSE06": {"rho_lambda_1e-16_ohm_m2": 15.3, "mean_speed_1e5_m_s": 6.58, "ballistic_conductance_1e15_S_m2": {"(001)": 0.526, "(110)": 0.474, "(111)": 0.478}}, "r²SCAN with spin–orbit coupling": {"rho_lambda_1e-16_ohm_m2": 13.1, "mean_speed_1e5_m_s": 4.93, "ballistic_conductance_1e15_S_m2": {"(001)": 0.611, "(110)": 0.553, "(111)": 0.557}}}, "at_0_K": {"Hall_coefficient_1e-10_m3_C": {"r²SCAN": {"equal_mean_free_paths": 2.16, "equal_relaxation_times": 1.99}}, "largest_change_of_a_component_with_finer_meshes_and_sheets_in_r²SCAN": {"equal_mean_free_paths": {"1e-10_m3_C": 0.006, "percent_of_the_largest_component": 0.3}, "equal_relaxation_times": {"1e-10_m3_C": 0.01, "percent_of_the_largest_component": 0.5}}}, "copper_calculated_likewise": {"Hall_coefficient_at_295_K_1e-10_m3_C": {"with_the_phonons'_scattering": {"r²SCAN": -0.399, "PBEsol": -0.389, "RPBE": -0.477}, "equal_mean_free_paths": {"r²SCAN": -0.357, "PBEsol": -0.358, "LAK": -0.35, "HSE06": -0.375}, "equal_relaxation_times": {"r²SCAN": -0.452, "PBEsol": -0.453, "LAK": -0.444, "HSE06": -0.472}}, "transverse_magnetoresistance_at_100_T_nm_percent": {"r²SCAN": 0.027, "PBEsol": 0.027, "LAK": 0.027, "HSE06": 0.028}}, "structure_in_r²SCAN": {"conventional_cell": {"lengths_A": [4.056, 4.056, 4.056], "angles_deg": [90.0, 90.0, 90.0]}, "primitive_vectors_A": [[4.056, 0.0, 0.0], [0.0, 4.056, 0.0], [0.0, 0.0, 4.056]], "fractional_sites": [["Sc", 0.0, 0.0, 0.0], ["Ru", 0.0, 0.5, 0.5], ["Ru", 0.5, 0.0, 0.5], ["Ru", 0.5, 0.5, 0.0], ["C", 0.5, 0.5, 0.5]]}, "run_times": ["r²SCAN relaxation of the crystal, with a search for lower electronic states, in our DFT code (5 atoms): 19 s on 32 vCPUs (AMD EPYC).", "r²SCAN Fermi sheets at 295 K, with their orbits in a magnetic field, in our DFT code (5 atoms): 67 s on 16 vCPUs (AMD EPYC).", "r²SCAN Fermi sheets at 0 K, with their orbits in a magnetic field, in our DFT code, 2 runs (5 atoms): 11 to 21 s each on 16 vCPUs (AMD EPYC, Intel Xeon).", "PBEsol Fermi sheets at 295 K, with their orbits in a magnetic field, in our DFT code (5 atoms): 104 s on 16 vCPUs (AMD EPYC).", "LAK Fermi sheets at 295 K, with their orbits in a magnetic field, in our DFT code (5 atoms): 36 s on 16 vCPUs (Intel Xeon).", "HSE06 Fermi sheets at 295 K, with their orbits in a magnetic field, in our DFT code (5 atoms): 31 s on 16 vCPUs (AMD EPYC).", "r²SCAN with spin–orbit coupling Fermi sheets at 295 K, with their orbits in a magnetic field, in our DFT code (5 atoms): 51 s on 16 vCPUs (AMD EPYC).", "r²SCAN phonons and their Hall coefficient, in our DFT code (5 atoms): 497 s on 32 vCPUs (Intel Xeon)."]}